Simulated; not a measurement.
{"formula": "Ca3Ge4", "space_group": "P6_3/m", "property": "point defect", "of": {"defect": "Si on Ge's site", "site": ["Ge", "2d", "2/3", "1/3", 0.25]}, "method": {"name": "HSE06 supercell at one k-point, with the atoms held where r²SCAN left them after a search in PBEsol, and corrected for its size", "program": "VASP 6.6.1, with our DFT code for the band gap and the permittivities, and pydefect 0.10.1 for the correction"}, "notes": ["VASP then ran HSE06 on one of the defect's structures and on the perfect cell, with the atoms held. Those are the states that were stable in r²SCAN or might become so, and the hybrid hasn't tested any other charge. The valence-band top is the perfect cell's highest level, moved by r²SCAN's step from its k-point to the true top, and the gap of 0.7 eV is HSE06's by our DFT code.", "An electron that might trap itself beside it wasn't sought. Only the nearest neighbours are listed, so longer bonds may be left out."], "caution": "The crystal's structure or ground state is in some doubt; see the notes after the results.", "structure": {"cell": {"a": 8.711, "c": 15.166}, "sites": [["Ca", "2a", 0, 0, 0.25], ["Ca", "2b", 0, 0, 0], ["Ca", "2c", "1/3", "2/3", 0.25], ["Ca", "12i", 0.0914, 0.4252, 0.5997], ["Ge", "2d", "2/3", "1/3", 0.25], ["Ge", "4f", "1/3", "2/3", 0.0526], ["Ge", "6h", 0.3697, 0.0563, 0.25], ["Ge", "12i", 0.0897, 0.3462, 0.1049]], "relaxed_in": "r²SCAN", "starting_structure": "a calculated one from the Materials Project"}, "values": {"host_band_gap_eV": 0.7, "stable_charges": [0], "transition_levels": []}, "ground_state": {"method": "r²SCAN", "program": "our DFT code", "energy_above_hull_meV_per_atom": 13, "magnetic_order": "none"}, "notes_on_the_results": {"notes": ["Charges from +2 to −2 were calculated, in a supercell of 126 atoms whose images lie 15.1 Å apart. There, at one mean-value k-point, away from Γ, VASP relaxed 17 defect structures with PBEsol, and then, with r²SCAN, the best at each charge that the defect held. A relaxation stops, often at its first step in the second functional, once it is predicted to gain under 4 meV more in the first or 8 meV in the second, and that gain is counted. One that runs out of steps may have up to 50 meV left. The size correction (after Kumagai and Oba) uses a static permittivity of 26 to 30 by axis, from our DFT code's perturbation theory with r²SCAN. That functional gives this crystal a direct gap of only 0.53 eV, so the permittivity is a rough one, from a coarse k-mesh that avoids the points of high symmetry. Of three sites it is on the one that is lowest at a charge of 0, by 0.02 and 0.25 eV in PBEsol. Its other charges were started only there, and on another site its levels may differ. Of the four sites that Ge has, only three were calculated.", "The defect is neutral at every Fermi level, with no level found in the gap. No positive state was found to be stable in the gap. No negative state was found to be stable in the gap.", "Counting from the valence-band top, the study from r²SCAN's energies, in the same gap, has no level in the gap.", "At a charge of 0, it has 3 Ge at 2.44 Å, where Ge had 3 Ge at 2.50 Å.", "The remaining notes are on the crystal's structure and ground state.", "Learned potentials relaxed some other structures of this formula and put them higher, and DFT didn't calculate them, so one may still be lower.", "In r²SCAN, a gap as narrow as this crystal's is often half the real one, or less."], "on_the_method": {"known_error": "This sort of defect wasn't checked systematically, but donors' levels deeper than 0.1 eV were 0.3 eV from measured ones on average, and anion vacancies' 0.5 eV."}}, "run_times": {"this_property": ["Our DFT code, r²SCAN single point (42 atoms, 18 k-points): 36 s on 4 vCPUs (Intel Xeon).", "Our DFT code, HSE06 single point with band energies (42 atoms, 2×2×2 k-mesh, bands at 3 k-points): 6.2 min on 32 vCPUs (Intel Xeon).", "Our DFT code, r²SCAN single point with band energies (42 atoms, 32 k-points, bands at 4 k-points): 17 s on 16 vCPUs (AMD EPYC).", "Our DFT code, r²SCAN DFPT permittivity and Born charges with their ground state (42 atoms, 18 k-points): 22 min on 16 vCPUs (AMD EPYC).", "Our DFT code, r²SCAN DFPT Γ-point phonons with their ground state (42 atoms, 18 k-points): 5.1 h on 16 vCPUs (AMD EPYC).", "pydefect, finite-size charge corrections, 12 runs: 2 to 3 s each on 4 vCPUs, summing to 30 s.", "Its runs, timed or not, include those on the perfect crystal, and the semilocal search for the defect's structures."]}}